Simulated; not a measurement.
{"formula": "SrAuSn2", "space_group": "Cmcm", "property": "electric field gradients and quadrupole couplings", "method": {"name": "r²SCAN", "program": "dft", "known_error": "These runs use's own PAW data, which differ from the ground state's."}, "notes": ["The gradients are for atoms at rest. Vzz is the tensor's principal value of largest size. A coupling is the size of eQVzz/h, for the isotope's tabulated quadrupole moment Q (Stone, IAEA, INDC(NDS)-0833, 2021). A site's number counts its element's sites in the structure's order.", "Spin–orbit coupling is left out, which can move the gradients at and beside Au and Sn. In our tests it moved some heavy elements' by next to nothing, and Bi's in Bi₂Se₃ by over half.", "The remaining notes are on the crystal's structure and ground state.", "r²SCAN puts grey tin, the reference for Sn, about 0.1 eV per atom too far below white tin, the metal (against the real difference in Mehl et al., arXiv:2010.07168). So a metal's formation energy can be about 0.1 eV too high for each Sn atom, as our fit to measured intermetallics also finds, with a wide scatter. That changes its energy above the hull only where elemental Sn is a competing phase."], "caution": "Some of these results are doubtful; see the notes after them.", "values": {"sites": {"Sr": {"Vzz_1e21_V_per_m2": 2.18, "asymmetry": 0.84, "isotope": "87Sr", "quadrupole_coupling_size_MHz": 16.0, "highest_NQR_line_MHz": 2.52}, "Au": {"Vzz_1e21_V_per_m2": -6.66, "asymmetry": 0.04, "Vzz_axis": "along b (towards a neighbouring Sn)", "isotope": "197Au", "quadrupole_coupling_size_MHz": 88.1, "highest_NQR_line_MHz": 44.1}, "Sn1": {"Vzz_1e21_V_per_m2": 9.6, "asymmetry": 0.19}, "Sn2": {"Vzz_1e21_V_per_m2": -15.4, "asymmetry": 0.17}}}, "structure": {"cell": {"a": 4.701, "b": 20.276, "c": 4.641}, "sites": [["Sr", "4c", 0, 0.1071, 0.25], ["Au", "4c", 0, 0.3286, 0.25], ["Sn", "4c", 0, 0.4605, 0.25], ["Sn", "4c", 0, 0.7504, 0.25]], "relaxed_in": "r²SCAN", "starting_structure": "a calculated one from the Materials Cloud three-dimensional crystals database, as copied in the data set Massive Atomic Diversity"}, "ground_state": {"method": "r²SCAN", "program": "dft", "energy_above_hull_meV_per_atom": 10, "magnetic_order": "none"}, "notes_on_the_results": {"notes": ["At Au, a coarser mesh of k-points changes the gradient by 6%.", "By Löwdin's projections in the DFT code, Au's d orbitals hold 9.63 electrons, and dxy + dx²−y² − (dxz + dyz)/2 − dz² is 0.00, with z along the axis of Vzz. These counts move charge from anions to cations, so they compare only between sites with like neighbours, and to about 0.03 electron. A positive imbalance makes Vzz more positive, but uneven p orbitals, which aren't counted, often outweigh it.", "The gradient at Au is less sure than the known error says. Those of linear gold(I) were 11 to 38% too small, and those of square-planar gold(III) up to 1.9 mm/s off, most of all where the measured one is near zero.", "At Sr, Sn1 and Sn2, a coarser mesh of k-points may change the gradient by up to a quarter, or by 0.04 × 10²¹ V/m² where it is small.", "Where the asymmetry is near 1, Vzz's sign and axis say little."]}, "run_times": {"this_property": ["r²SCAN single point with electric field gradients (8 atoms, 1,872 k-points): 3.5 min on 4 vCPUs (Intel Xeon).", "r²SCAN single point with electric field gradients on a coarser k-mesh as a check (8 atoms, 880 k-points): 98 s on 4 vCPUs (Intel Xeon).", "r²SCAN single point (8 atoms, 432 k-points): 16 s on 4 vCPUs (AMD EPYC).", "Together these used 22 vCPU-minutes."]}}